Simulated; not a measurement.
{"film": "amorphous InGaZnO₄ (cooled at 3 K/ps)", "defect": "an oxygen vacancy", "method": "Plane-wave PAW DFT in VASP 6.6.1, with the potentials In_d, Ga_d_GW, Zn, O and H, at 450 eV, in a periodic amorphous cell of about 72 metal atoms, made self-consistent at the one k-point (¼, ¼, ¼). Each run begins with a rough one in PBEsol, which in a charged cell gives a BRMIX warning, as it starts from neutral atoms. Every run is a single point at a structure that r²SCAN relaxed in our DFT code, in a cell that a learned potential had quenched. A defect's structure is a minimum from a search about one site. It needn't be the lowest there, nor its charge the stable one. The cell has one defect for about 100 O, and a uniform background cancels any charge. Its O are matched to the perfect film's by the least movement, which also names any vacant site, and a distance from the defect is from the nearest of that site and its H. r²SCAN and LAK are meta-GGAs, and HSE06 is a screened hybrid. A quadrupole coupling, as NMR sees it, is C_Q = eQV_zz/h, where V_zz is the largest principal value in size of the electric field gradient at the nucleus, with the atoms at rest and no spin. η is that tensor's asymmetry, from 0 to 1, and near 1 the sign of C_Q means little. Q is 2.85783 for ²H, −25.58 for ¹⁷O, 772 for ¹¹⁵In, 107 for ⁷¹Ga and 122 for ⁶⁷Zn, in mb (Pyykkö, Mol. Phys. 116, 1328, 2018), the last good to 8%. The cores are frozen, so their polarisation is left out. The atoms described are any H, any hydroxyl's O, the nearest metal to any H on metal and, where electrons are trapped, the nearby metal or pair of metals whose spheres gain most s electrons in r²SCAN. Beside an H, those must also match the metals that hold the electrons in our DFT code. If that leaves no O or no metal, the most changed one is added, which is that within 4 Å whose 1s level the defect moves most, up or down. In, Ga and Zn count as bonded to O within 2.65, 2.35 and 2.5 Å, and to H within 2.45, 2.2 and 2.25, and H to O within 1.3.", "film's_making": "The film is modelled by 8 cubic, periodic and stoichiometric cells of 168 atoms, with no surface and no hydrogen of their own. A learned potential cooled each from a melt, at 3 K/ps from 1,900 to 700 K, at no pressure. r²SCAN relaxed the cells to zero pressure, though a cube keeps a shear stress of about 1 GPa, and aged them: it put a vacancy (neutral, and +2) or a proton at each O, or a hydride beside each metal atom, relaxed, undid that and relaxed again, and kept any form that was over 0.04 eV lower with no O–O or metal–metal bond. A wider search can still find lower ones. A sputtered or ALD film isn't made so, and its structure may differ.", "known_errors": "Against PySCF's r²SCAN with all electrons in 11 small molecules, the gradients at In, Ga and Zn were on average 10 to 12% too small with the usual potentials, and 2 to 4% with semicore ones, which free the next s and p shells. With either they were about 4% too small at O, and 3% too large at H. In four cells of amorphous InGaZnO₄, semicore potentials raised In's by 10%, Ga's by 9% and Zn's by 4%. No value here is corrected for that. In five defects' cells with the usual potentials, a cutoff of 600 eV or four k-points moved an element's in r²SCAN by under 1% on average. No larger cell was tried, and no second code has repeated a film.", "lab_check": "Against seven measured couplings of Zn, Ga and O in crystalline oxides and hydroxides, r²SCAN's median miss was 20%, which misses our bar of 15%, LAK's 20% and HSE06's 18%. r²SCAN's were 20 to 26% too small at three Ga, 43% at the one Zn, and up to 17% too large at three O. With semicore potentials, which we tried afterwards, its median miss was 18%. We found none at In or H, or in a film.", "series": "Quadrupole couplings: oxygen vacancies in amorphous InGaZnO₄ (cooled at 3 K/ps)", "cell": {"name": "cell 2, site 90", "atoms_with_no_defect": "In24 Ga24 Zn24 O96", "side_Å": 12.95, "film's_density_g/cm³": 5.88}, "charge": "+2", "metals_about_the_vacant_site_in_the_perfect_film": "InGaZn2", "atoms_within_4_Å_of_the_defect_or_described_below,_by_their_numbers_in_this_cell,_xyz_in_Å": "the vacant site: 0.00 0.00 0.00; O 77: 1.66 -0.56 -0.34; Zn 57: -2.03 -0.13 0.66; Zn 52: 0.71 1.75 1.10; Ga 37: 1.25 0.68 -1.67; In 21: 0.72 -2.10 0.62; O 109: -1.16 1.93 0.51; O 129: -0.79 -1.19 1.96; O 76: -0.03 -0.29 -2.68; O 120: -2.51 -0.50 -1.13; Ga 35: -1.28 -1.45 -2.11; O 101: 1.79 0.61 2.23; O 75: 2.20 1.94 -0.40; O 116: -0.68 -2.75 -0.90; O 103: 0.37 2.50 -2.05; Ga 45: -1.15 2.99 -1.01; In 14: 3.35 0.42 0.63; Zn 63: 1.07 -0.85 3.33; O 148: -3.07 0.48 2.16; O 79: 2.52 0.45 -2.99; O 88: 1.99 -2.47 2.41", "about_this_form": ["A wider search in r²SCAN has since found a lower form at this site and charge.", "The perfect film here is a lower form of the cell, to which the search for this defect led."], "nuclei": [{"nucleus": "¹⁷O of atom 103", "is": "the most changed O within 4 Å", "neighbours_(and_how_many_O_each_metal_has)": "Ga at 1.90 Å (4 O), Ga at 2.06 Å (5 O), In at 2.17 Å (5 O), In at 2.27 Å (5 O)", "from_the_defect_Å": 3.26, "in_the_perfect_film": "Ga at 1.86 Å (4 O), In at 2.06 Å (5 O), In at 2.20 Å (5 O)", "moved_from_there_Å": 0.25, "in_the_perfect_film_in_r²SCAN": {"C_Q_MHz": 3.9, "η": 0.39}, "C_Q_MHz": {"r²SCAN": 1.64, "LAK": 1.67, "HSE06": 1.6}, "η": {"r²SCAN": 0.83, "LAK": 0.72, "HSE06": 0.93}}, {"nucleus": "⁶⁷Zn of atom 57", "is": "the most changed metal within 4 Å", "neighbours": "O at 1.89, 1.93, 2.09 and 2.23 Å; nearest metal Zn at 2.91 Å", "from_the_defect_Å": 2.14, "in_the_perfect_film": "O at 1.90, 1.97, 2.00 and 2.05 Å; nearest metal Zn at 2.84 Å", "moved_from_there_Å": 0.58, "in_the_perfect_film_in_r²SCAN": {"C_Q_MHz": 26.3, "η": 0.53}, "C_Q_MHz": {"r²SCAN": -30.1, "LAK": -30.4, "HSE06": -31.5}, "η": {"r²SCAN": 0.6, "LAK": 0.62, "HSE06": 0.59}}], "other_atoms_within_4_Å": {"columns": "the atom (and its neighbours), its distance from the defect in Å, C_Q in MHz in the perfect film in r²SCAN, the same here in r²SCAN, LAK and HSE06, and η here in r²SCAN", "rows": ["O 77 (In2Ga, was In3Ga) 1.79 -2.13 4.92 4.61 5.15 0.43", "Zn 52 (4 O, was 5 O) 2.18 21.1 -21.3 -21.6 -22.3 0.63", "Ga 37 (5 O) 2.20 22.3 11.1 11.1 11.4 0.54", "In 21 (6 O) 2.31 -149 -159 -158 -167 0.46", "O 109 (GaZn3) 2.31 -3.44 3.37 3.22 3.48 0.80", "O 129 (In2GaZn2, was In2GaZn) 2.43 2.09 -1.95 -1.94 -1.92 0.49", "O 76 (Ga2Zn) 2.69 4.47 5.00 4.62 5.19 0.56", "O 120 (InGaZn) 2.79 5.52 6.02 5.60 6.22 0.44", "Ga 35 (4 O) 2.87 16.1 16.0 16.0 16.7 0.69", "O 101 (InGaZn2) 2.92 2.14 2.95 2.86 2.99 0.89", "O 75 (In2GaZn) 2.96 2.13 -2.18 -2.02 -2.35 0.32", "O 116 (InGaZn2) 2.98 1.04 -1.57 -1.50 -1.60 0.58", "Ga 45 (4 O) 3.36 -19.4 -21.4 -21.4 -22.5 0.20", "In 14 (6 O) 3.43 188 -152 -149 -160 0.27", "Zn 63 (5 O, was 4 O) 3.60 31.8 -22.8 -23.1 -23.7 0.45", "O 148 (InZn3) 3.79 1.65 1.04 -0.99 1.09 0.90", "O 79 (Ga2Zn) 3.94 -5.19 -4.53 -4.33 -4.72 0.67", "O 88 (In2GaZn, was In2Ga) 3.98 5.10 4.64 4.31 4.85 0.20"]}, "run_times": ["r²SCAN ground state, with core levels and field gradients, in VASP, 2 runs (167 to 168 atoms): 637 to 924 s each on 16 vCPUs (AMD EPYC, Intel Xeon).", "LAK ground state, with core levels and field gradients, in VASP (167 atoms): 764 s on 16 vCPUs (Intel Xeon).", "HSE06 ground state, with core levels and field gradients, in VASP (167 atoms): 2,950 s on 16 vCPUs (Intel Xeon)."]}